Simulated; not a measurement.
{"title": "HF replacing H on (*Si)₃SiH, with NH₃ as the proton's relay, on Si(111), with one H on each top Si atom", "sort": "exchange of an end group", "process": "chemical etching, by neutral molecules or atoms in a vacuum, with no ions, light or solvent", "equation": "(*Si)₃SiH + HF(g) + NH₃(g) → (*Si)₃SiF + H₂(g) + NH₃(g)", "notation": "A star marks an atom that is bound to the rest of the solid, a dot a dangling bond, and (g) one molecule or atom in the gas.", "surface": "Si(111), with one H on each top Si atom.", "molecules": ["HF, hydrogen fluoride", "NH₃, ammonia"], "series": [{"series": "A molecule breaks one of a surface atom's bonds (the proton's relay: NH₃; the surface: Si(111), with one H on each top Si atom; the site: 1; the bond: to H; the atom's end groups: H; the atom's bonds to the solid: 3)", "what_changes": "the etchant", "here": "HF"}, {"series": "A molecule breaks one of a surface atom's bonds (the etchant: HF; the surface: Si(111), with one H on each top Si atom; the site: 1; the bond: to H; the atom's end groups: H; the atom's bonds to the solid: 3)", "what_changes": "the proton's relay", "here": "NH₃"}, {"series": "A molecule breaks one of a surface atom's bonds (the etchant: HF; the proton's relay: NH₃; the atom's end groups: H; the atom's bonds to the solid: 3; the kind of bond: an end group's)", "what_changes": "the surface and its site", "here": "Si(111), with one H on each top Si atom; site 1; (*Si)₃SiH; bond to H"}], "method": {"slab": "The slab was cut from the bulk crystal, with 3 bilayers and an H-capped back. The lowest bilayer and its H are held. For this record DFT relaxed all but the 27 held atoms of the slab's 72 (Si₅₄H₁₈), in a periodic cell of 11.53 by 11.53 Å at 120° (1.15 nm²) that is 27.5 Å high.", "dft": "Plane-wave PAW DFT, with a cutoff of 570 eV (around which the plane waves fade out), a 2×2 mesh of k-points shifted from Γ by 0.5 and 0.5 of a step, Gaussian smearing of 0.01 eV and a dipole correction. Each gas is one molecule in a box, at the same cutoff. Structures were converged on r²SCAN+rVV10's own forces, to 0.03 eV/Å unless a doubt says otherwise, by our optimiser, in which a learned potential only chooses the next point. Each energy is then a single point with a search for lower electronic states, magnetic ones included. The values in HSE06-D3(BJ), rev-vdW-DF2, RPBE and ωB97M-V are such single points on r²SCAN+rVV10's structures, and not those methods' own minima or saddles. RPBE has no dispersion term, so can put a state that dispersion binds, as it does a large adsorbed molecule, far too high.", "search": "Paths were searched with the potential PET-MAD (PET-MAD-S 1.6, learned from r²SCAN without spin), with D3(BJ) added. From 1 choice of reacting atoms it relaxed 175 poses with the bonds half made, tried to climb from 26 of them to saddles, and drove the bonds from 16 other starts, and found 39 paths, repeats included. 6 of the lowest paths were then tried in DFT. The record gives one that runs downhill from the gas if there is one, and otherwise the lowest, preferring those without side reactions. Each saddle has a negative curvature in DFT, and was followed down on both sides. A lower path, or another reaction altogether, may exist. Any barrier between the gas and the path's start wasn't searched for in DFT. Beside those counts, a second search from 36 new starts, with another learned potential, offered DFT two further paths. The lowest product was also sought by a second search, from new starts.", "clusters": "A value “on a cluster” is the slab's in ωB97M-V, plus the named method's less ωB97M-V's on H14FNSi4, which is cut from each structure around the reacting atoms, with H on its 9 cut bonds. A gas is its own cluster. Those runs are the DFT code's, all-electron and scalar-relativistic, with the functionals in x2c-TZVPPall with added diffuse functions, and with no counterpoise correction. CCSD(T) is on restricted Hartree–Fock orbitals, with a frozen core and frozen natural orbitals, in x2c-TZVPPall, and MP2 adds the step to x2c-QZVPPall with diffuse functions, without extrapolating. Whatever the cluster leaves out, such as most of a molecule's binding by dispersion, stays the hybrid's. As a test of the cut, the change from r²SCAN+rVV10 to ωB97M-V in the barrier differs by 0.04 eV between cluster and slab, or 6% of that value.", "zero_point_terms": "They are harmonic, from the vibrations of 11 atoms at and around the reacting bonds, with all the others held.", "warnings": "The optimiser's points go through the program's interface for dynamics, which can warn of a trajectory's energy whenever the search jumps to an unrelated structure. A real change of electronic state at a given structure shows against its single point, and is then listed as a doubt."}, "known_errors": ["Where 17 saddles from the same search were set against experiments, mostly for small molecules on silicon and metals, r²SCAN+rVV10's energy from the gas was off by 0.38 eV on average (70% of their mean size), and too low in 16. Against seven measured activation energies of eliminations from silanes, halodisilanes and germanes in the gas, r²SCAN+rVV10 with zero-point terms was off by 0.18 eV on average (8%), and missed our mark on the changes between like reactions (0.28 eV off, or about 100% of their mean size). On those molecules ωB97M-V (7%) and CCSD(T) (5%) met our marks. The highest step of one atom's removal didn't predict the measured activation energies of eight whole etches of Si and SiO₂, and missed our mark. Three of those, all by halogens or their atoms, had a stage for which no path to a stable product was found, and the other five were off by 0.8 eV on average (about 80%).", "In a random 44 steps with a whole barrier, a harder search from another seed moved that by a mean 0.04 eV (3%), and lowered no highest saddle by over 0.05 eV, but in two it found only a barrier 0.3 or 0.5 eV (5 or 48%) higher. Of eight with a partial or stray path, it lowered one by 1.05 eV (75% of those barriers' mean). Of 11 with no barrier, it gave a saddle in one. ", "Energies are electronic ones, extrapolated to no smearing, with no zero-point, thermal or entropy terms and no spin–orbit coupling. They hold for this slab and coverage, and the slab's size wasn't varied for this case."], "reacting_bonds": {"mechanism_searched": "The reacting Si atom gains F, and the H atom from which it parts gains H. The proton goes by way of NH₃, which takes it and gives up one of its own.", "site_and_mechanism": "by a relay", "bonds_to_form": ["Si46–F73", "N75–H74", "H64–H76"], "bonds_to_break": ["F73–H74", "N75–H76", "Si46–H64"]}, "outcome": "One saddle was found on the path.", "values": [{"quantity": "barrier", "definition": "The energy of the saddle less that of the path's start.", "eV": {"r²SCAN+rVV10": 0.67, "CCSD(T) on a cluster": 0.93, "HSE06-D3(BJ)": 0.78, "rev-vdW-DF2": 0.68, "RPBE": 0.97, "ωB97M-V": 0.82}, "agreement": "The slab's 4 methods with dispersion span 0.15 eV, or 22% of r²SCAN+rVV10's value.", "zero_point_term_to_add_eV": {"r²SCAN+rVV10": 0.06}}, {"quantity": "saddle's energy from the gas", "definition": "The energy of the saddle less that of the reactants apart. It's negative where the saddle lies below the gas's level.", "eV": {"r²SCAN+rVV10": -0.19, "CCSD(T) on a cluster": 0.19, "HSE06-D3(BJ)": -0.04, "rev-vdW-DF2": -0.14, "RPBE": 0.61, "ωB97M-V": 0.03}, "agreement": "The slab's 4 methods with dispersion lie on both sides of zero, and span 0.22 eV, or 116% of r²SCAN+rVV10's value. RPBE, without dispersion, has the opposite sign to r²SCAN+rVV10. CCSD(T) on a cluster has the opposite sign to r²SCAN+rVV10.", "zero_point_term_to_add_eV": {"r²SCAN+rVV10": 0.21}}, {"quantity": "reverse barrier", "definition": "The energy of the saddle less that of the path's end.", "eV": {"r²SCAN+rVV10": 1.02, "CCSD(T) on a cluster": 1.32, "HSE06-D3(BJ)": 1.05, "rev-vdW-DF2": 1.06, "RPBE": 1.47, "ωB97M-V": 1.18}, "agreement": "The slab's 4 methods with dispersion span 0.16 eV, or 16% of r²SCAN+rVV10's value.", "zero_point_term_to_add_eV": {"r²SCAN+rVV10": 0.22}}, {"quantity": "adsorption energy", "definition": "The energy of the path's start less that of the reactants apart. It's negative where the gas binds, before it reacts. Only places near the reacting sites were searched.", "eV": {"r²SCAN+rVV10": -0.86, "CCSD(T) on a cluster": -0.74, "HSE06-D3(BJ)": -0.82, "rev-vdW-DF2": -0.82, "RPBE": -0.36, "ωB97M-V": -0.79}, "agreement": "The slab's 4 methods with dispersion agree on the sign, and span 0.07 eV, or 8% of r²SCAN+rVV10's value. RPBE, without dispersion, has the same sign as r²SCAN+rVV10.", "zero_point_term_to_add_eV": {"r²SCAN+rVV10": 0.15}}, {"quantity": "reaction energy", "definition": "The energy of the products apart less that of the reactants apart. It's negative where the step releases energy. The surface after was relaxed from this path's end, and may not be in its lowest form.", "eV": {"r²SCAN+rVV10": -1.02, "CCSD(T) on a cluster": -0.91, "HSE06-D3(BJ)": -0.84, "rev-vdW-DF2": -0.98, "RPBE": -0.85, "ωB97M-V": -0.94}, "agreement": "The slab's 4 methods with dispersion agree on the sign, and span 0.18 eV, or 18% of r²SCAN+rVV10's value. RPBE, without dispersion, has the same sign as r²SCAN+rVV10.", "zero_point_term_to_add_eV": {"r²SCAN+rVV10": -0.12}}, {"quantity": "reaction energy before anything leaves", "definition": "The energy of the path's end less that of the reactants apart.", "eV": {"r²SCAN+rVV10": -1.21, "CCSD(T) on a cluster": -1.13, "HSE06-D3(BJ)": -1.09, "rev-vdW-DF2": -1.2, "RPBE": -0.85, "ωB97M-V": -1.16}, "agreement": "The slab's 4 methods with dispersion agree on the sign, and span 0.12 eV, or 10% of r²SCAN+rVV10's value. RPBE, without dispersion, has the same sign as r²SCAN+rVV10.", "zero_point_term_to_add_eV": {"r²SCAN+rVV10": -0.01}}, {"quantity": "desorption energy of what leaves", "definition": "The energy of the products apart less that of the path's end. It includes the surface's relaxation afterwards, and no barrier to it was searched for.", "eV": {"r²SCAN+rVV10": 0.19, "CCSD(T) on a cluster": 0.22, "HSE06-D3(BJ)": 0.25, "rev-vdW-DF2": 0.21, "RPBE": 0.01, "ωB97M-V": 0.22}, "agreement": "The slab's 4 methods with dispersion agree on the sign, and span 0.06 eV, or 32% of r²SCAN+rVV10's value.", "zero_point_term_to_add_eV": {"r²SCAN+rVV10": -0.11}}], "rate_constants": {"about": "log₁₀ of rates in s⁻¹ over one saddle at one site, by harmonic transition-state theory. Each takes its method's energies, and r²SCAN+rVV10's quantum vibrations of the atoms that the zero-point terms cover, with those under 50 cm⁻¹ raised to that. The spread is that of the methods with dispersion. It isn't the whole error, since tunnelling, other paths, anharmonic motion and the other atoms' entropy are left out. None is given where a barrier is too low for the theory, or from a molecule that the method binds by under 3kT. They haven't been checked against measurements, and aren't rates of growth or etching.", "tables": [{"of": "From the path's start over the saddle. The molecule can desorb instead, so this doesn't rank gases by how readily they react.", "rates": [{"celsius": 25, "log10_per_second": {"r²SCAN+rVV10": -1.0, "CCSD(T) on a cluster": -5.4, "HSE06-D3(BJ)": -2.9, "rev-vdW-DF2": -1.2, "RPBE": -6.1, "ωB97M-V": -3.5}, "spread_in_decades": 4.4}, {"celsius": 250, "log10_per_second": {"r²SCAN+rVV10": 4.1, "CCSD(T) on a cluster": 1.6, "HSE06-D3(BJ)": 3.0, "rev-vdW-DF2": 3.9, "RPBE": 1.2, "ωB97M-V": 2.6}, "spread_in_decades": 2.5}, {"celsius": 600, "log10_per_second": {"r²SCAN+rVV10": 6.7, "CCSD(T) on a cluster": 5.2, "HSE06-D3(BJ)": 6.1, "rev-vdW-DF2": 6.6, "RPBE": null, "ωB97M-V": 5.8}, "spread_in_decades": 1.5}]}, {"of": "Backwards from the path's end over the saddle. The molecule can desorb instead, so this doesn't rank gases by how readily they react.", "rates": [{"celsius": 25, "log10_per_second": {"r²SCAN+rVV10": -10.6, "CCSD(T) on a cluster": -15.6, "HSE06-D3(BJ)": -11.1, "rev-vdW-DF2": -11.3, "RPBE": null, "ωB97M-V": -13.4}, "spread_in_decades": 5.0}, {"celsius": 250, "log10_per_second": {"r²SCAN+rVV10": null, "CCSD(T) on a cluster": null, "HSE06-D3(BJ)": -2.6, "rev-vdW-DF2": null, "RPBE": null, "ωB97M-V": null}}]}]}, "notes": ["Where two minima follow each other on the path, the saddle between them wasn't located. They can differ in conformation or in bonding.", "Si46–H64 and N75–H76 parted between intermediate 1 and the path's end, along a rough scan that rose by 0.01 eV at most and stayed below the highest saddle.", "A separate search over sites and conformers found no product of this equation alone that lies more than 0.05 eV below this path's."], "states": {"about": "All of these are r²SCAN+rVV10's, unless a key names another method. An atom's number is its place in the cell, and a bonded neighbour is any atom within about 1.3 times the sum of the covalent radii, which at a saddle can be a mere contact. Energies count from the surface before the step, with any arriving gas far away. An imaginary wavenumber is from DFT's curvature along a direction that the optimiser's model gave, so its size is a lower limit. Stiff vibrations are the harmonic ones above 1300 cm⁻¹, of the atoms around the reacting bonds alone. Bader's charges are left out where their basins were doubtful, and on a slab with covalent bonds between like atoms, where their signs can mislead. Löwdin's are on another scale, and are too positive by the electrons that their orbitals miss, as their mean shows. A slab's gap and edges are those of the whole thin slab at its k-points, surface states and underside included, so they aren't the material's own. Those points omit Γ, so they can overstate even the slab's gap, and serve only to compare states. Where a molecule has no bound empty level, its LUMO is a state of its box. The dipole is the whole cell's, and is positive where its positive end is on top.", "in_order": [{"state": "the surface before the step", "is": "a minimum", "lengths_Å": {"Si46–H64": 1.49}, "stiff_vibrations_per_cm": [2149], "bonded_neighbours_Å": {"Si46": "H64 1.49, Si45 2.34, Si37 2.35, Si43 2.35", "H64": "Si46 1.49"}, "loewdin_charges_e": {"Si46": 0.15, "H64": -0.05, "mean of all atoms": 0.04}, "gap_eV": {"r²SCAN+rVV10": 1.42, "HSE06-D3(BJ)": 1.85}, "band_edges_from_the_vacuum_eV": {"r²SCAN+rVV10": {"highest_filled": -5.04, "lowest_empty": -3.62}, "HSE06-D3(BJ)": {"highest_filled": -5.27, "lowest_empty": -3.43}}, "dipole_e_Å": 0.0}, {"state": "the first arriving gas", "is": "a molecule of HF", "lengths_Å": {"F73–H74": 0.92}, "stiff_vibrations_per_cm": [4095], "bonded_neighbours_Å": {"F73": "H74 0.92", "H74": "F73 0.92"}, "loewdin_charges_e": {"F73": -0.46, "H74": 0.53, "mean of all atoms": 0.04}, "homo_lumo_gap_eV": {"r²SCAN+rVV10": 9.73, "HSE06-D3(BJ)": 10.74}}, {"state": "the second arriving gas", "is": "a molecule of NH₃", "lengths_Å": {"N75–H76": 1.01}, "stiff_vibrations_per_cm": [1670, 1671, 3475, 3592, 3594], "bonded_neighbours_Å": {"N75": "H78 1.01, H76 1.01, H77 1.01", "H76": "N75 1.01"}, "loewdin_charges_e": {"N75": -0.82, "H76": 0.33, "mean of all atoms": 0.04}, "homo_lumo_gap_eV": {"r²SCAN+rVV10": 6.23, "HSE06-D3(BJ)": 6.76}}, {"state": "the path's start", "is": "a minimum", "energy_eV": -0.86, "lengths_Å": {"Si46–F73": 3.43, "N75–H74": 1.56, "H64–H76": 2.86, "F73–H74": 0.99, "N75–H76": 1.02, "Si46–H64": 1.49}, "stiff_vibrations_per_cm": [1658, 1663, 2170, 2761, 3457, 3564, 3593], "bonded_neighbours_Å": {"Si46": "H64 1.49, Si37 2.34, Si43 2.35, Si45 2.35", "H64": "Si46 1.49", "F73": "H74 0.99", "H74": "F73 0.99", "N75": "H77 1.01, H78 1.01, H76 1.02", "H76": "N75 1.02"}, "loewdin_charges_e": {"Si46": 0.16, "H64": -0.05, "F73": -0.53, "H74": 0.43, "N75": -0.71, "H76": 0.33, "mean of all atoms": 0.04}, "gap_eV": {"r²SCAN+rVV10": 1.42, "HSE06-D3(BJ)": 1.85}, "dipole_e_Å": 0.36}, {"state": "the saddle", "is": "a saddle", "energy_eV": -0.19, "lengths_Å": {"Si46–F73": 1.75, "N75–H74": 1.04, "H64–H76": 1.68, "F73–H74": 1.71, "N75–H76": 1.04, "Si46–H64": 1.58}, "angles_deg": {"H74–F73–Si46": 112, "H64–Si46–F73": 83, "F73–H74–N75": 139, "H76–N75–H74": 102, "N75–H76–H64": 135, "Si46–H64–H76": 116}, "imaginary_wavenumber_per_cm": 239, "bonded_neighbours_Å": {"Si46": "H64 1.58, F73 1.75, Si45 2.37, Si37 2.38, Si43 2.45", "H64": "Si46 1.58", "F73": "Si46 1.75", "H74": "N75 1.04", "N75": "H77 1.01, H78 1.03, H74 1.04, H76 1.04", "H76": "N75 1.04"}, "loewdin_charges_e": {"Si46": 0.53, "H64": -0.22, "F73": -0.53, "H74": 0.39, "N75": -0.53, "H76": 0.36, "mean of all atoms": 0.04}, "gap_eV": {"r²SCAN+rVV10": 1.41, "HSE06-D3(BJ)": 1.83}, "dipole_e_Å": 0.94}, {"state": "intermediate 1", "is": "a minimum", "energy_eV": -0.24, "lengths_Å": {"Si46–F73": 1.69, "N75–H74": 1.02, "H64–H76": 1.27, "F73–H74": 2.3, "N75–H76": 1.12, "Si46–H64": 1.64}}, {"state": "the path's end", "is": "a minimum", "energy_eV": -1.21, "lengths_Å": {"Si46–F73": 1.63, "N75–H74": 1.01, "H64–H76": 0.74, "F73–H74": 2.23, "N75–H76": 2.78, "Si46–H64": 5.84}, "stiff_vibrations_per_cm": [1664, 1673, 3467, 3585, 3590, 4376], "bonded_neighbours_Å": {"Si46": "F73 1.63, Si43 2.35, Si37 2.35, Si45 2.35", "H64": "H76 0.74", "F73": "Si46 1.63", "H74": "N75 1.01", "N75": "H77 1.01, H78 1.01, H74 1.01", "H76": "H64 0.74"}, "loewdin_charges_e": {"Si46": 0.69, "H64": 0.02, "F73": -0.48, "H74": 0.32, "N75": -0.81, "H76": 0.04, "mean of all atoms": 0.04}, "gap_eV": {"r²SCAN+rVV10": 1.41, "HSE06-D3(BJ)": 1.84}, "dipole_e_Å": -0.01}, {"state": "the surface after the step", "is": "a minimum", "lengths_Å": {"Si46–F73": 1.62}, "bonded_neighbours_Å": {"Si46": "F73 1.62, Si45 2.35, Si37 2.35, Si43 2.35", "F73": "Si46 1.62"}, "loewdin_charges_e": {"Si46": 0.71, "F73": -0.48, "mean of all atoms": 0.04}, "gap_eV": {"r²SCAN+rVV10": 1.41, "HSE06-D3(BJ)": 1.84}, "band_edges_from_the_vacuum_eV": {"r²SCAN+rVV10": {"highest_filled": -5.23, "lowest_empty": -3.82}, "HSE06-D3(BJ)": {"highest_filled": -5.48, "lowest_empty": -3.64}}, "dipole_e_Å": -0.13}, {"state": "the first leaving gas", "is": "a molecule of H₂", "lengths_Å": {"H64–H76": 0.74}, "stiff_vibrations_per_cm": [4428], "bonded_neighbours_Å": {"H64": "H76 0.74", "H76": "H64 0.74"}, "loewdin_charges_e": {"H64": 0.04, "H76": 0.04, "mean of all atoms": 0.04}, "homo_lumo_gap_eV": {"r²SCAN+rVV10": 10.91, "HSE06-D3(BJ)": 11.49}}, {"state": "the second leaving gas", "is": "a molecule of NH₃", "lengths_Å": {"N75–H74": 1.01}, "stiff_vibrations_per_cm": [1669, 1669, 3474, 3591, 3592], "bonded_neighbours_Å": {"H74": "N75 1.01", "N75": "H74 1.01, H78 1.01, H77 1.01"}, "loewdin_charges_e": {"H74": 0.33, "N75": -0.82, "mean of all atoms": 0.04}, "homo_lumo_gap_eV": {"r²SCAN+rVV10": 6.23, "HSE06-D3(BJ)": 6.76}}]}, "structures": {"about": "Positions in Å of the reacting groups and the atoms that hold them, with the vacuum along +z. The minima and saddles are r²SCAN+rVV10's. The slab is periodic in its plane, so two bonded atoms may be printed a cell apart.", "the path's start": "Si37 5.77 5.55 13.74; Si43 1.92 5.54 13.80; Si45 3.84 2.22 13.79; Si46 3.86 4.45 14.54; H64 3.94 4.49 16.03; F73 1.79 3.41 17.07; H74 2.56 2.93 17.44; N75 3.80 2.17 18.01; H76 4.46 1.96 17.27; H77 4.30 2.70 18.71; H78 3.54 1.28 18.43", "the saddle": "Si37 5.74 5.52 13.78; Si43 2.02 5.50 13.79; Si45 3.85 2.26 13.78; Si46 3.94 4.38 14.82; H64 5.01 3.84 15.85; F73 3.00 4.66 16.27; H74 3.13 3.35 17.36; N75 3.63 2.44 17.44; H76 4.50 2.63 16.89; H77 3.84 2.17 18.40; H78 3.08 1.72 16.95", "the path's end": "Si37 5.78 5.55 13.76; Si43 1.92 5.55 13.76; Si45 3.85 2.21 13.77; Si46 3.85 4.44 14.50; H64 7.71 2.02 18.14; F73 3.84 4.46 16.12; H74 4.12 2.96 17.75; N75 4.19 2.04 18.18; H76 6.97 1.91 18.10; H77 4.30 2.19 19.17; H78 3.29 1.60 18.05"}, "run_times": ["search for the step's paths with the learned potential PET-MAD and D3(BJ) (78 atoms): 1,566 s on 16 vCPUs (Intel Xeon).", "starts for a second search with the learned potential PET-MAD and D3(BJ) (78 atoms): 236 s on 8 vCPUs (AMD EPYC).", "searches for saddles and their ends with a learned potential, and not DFT (78 atoms): 30 s on one shared H100.", "single points on a second search's paths with the learned potential PET-MAD and D3(BJ) (78 atoms): 61 s on 4 vCPUs (AMD EPYC).", "r²SCAN+rVV10 relaxation, with the learned potential PET-MAD choosing the steps, 9 runs (72 to 78 atoms): 27 to 94 s each on 16 vCPUs (AMD EPYC).", "r²SCAN+rVV10 single point, with a search for lower electronic states, 13 runs (72 to 78 atoms): 69 to 239 s each on 16 vCPUs (AMD EPYC, Intel Xeon).", "r²SCAN+rVV10 relaxation of a molecule in the DFT code, with the learned potential PET-MAD choosing the steps, 5 runs (2 to 4 atoms): 11 to 37 s each on 8 vCPUs (AMD EPYC, Intel Xeon).", "r²SCAN+rVV10 single point of a molecule in the DFT code, with a search for lower electronic states, 5 runs (2 to 4 atoms): 17 to 32 s each on 8 vCPUs (AMD EPYC).", "r²SCAN+rVV10 search for saddles and their ends in the DFT code, with the learned potential PET-MAD choosing the steps (78 atoms): 1,251 s on 16 vCPUs (AMD EPYC).", "search for the lowest product with the learned potential PET-MAD and D3(BJ), 2 runs (74 to 78 atoms): 58 to 155 s each on 16 vCPUs (AMD EPYC, Intel Xeon).", "first guesses at the step's saddles with the learned potential PET-MAD and D3(BJ) (74 atoms): 137 s on 16 vCPUs (Intel Xeon).", "relaxations with a learned potential, and not DFT (72 atoms): 8 s on one shared H100.", "checks of the proposed structures with the learned potential PET-MAD and D3(BJ) (74 atoms): 20 s on 8 vCPUs (AMD EPYC).", "rev-vdW-DF2 single point of a molecule in the DFT code, with a search for lower electronic states, 4 runs (2 to 4 atoms): 9 to 23 s each on 8 vCPUs (AMD EPYC).", "RPBE single point of a molecule in the DFT code, with a search for lower electronic states, 4 runs (2 to 4 atoms): 6 to 13 s each on 8 vCPUs (AMD EPYC).", "HSE06-D3(BJ) single point of a molecule in the DFT code, with a search for lower electronic states, 4 runs (2 to 4 atoms): 10 to 21 s each on 8 vCPUs (AMD EPYC).", "ωB97M-V single point of a molecule in the DFT code, with a search for lower electronic states, 4 runs (2 to 4 atoms): 30 to 80 s each on 8 vCPUs (AMD EPYC, Intel Xeon).", "rev-vdW-DF2 single point, with a search for lower electronic states (72 atoms): 57 s on 16 vCPUs (AMD EPYC).", "RPBE single point, with a search for lower electronic states (72 atoms): 42 s on 16 vCPUs (AMD EPYC).", "HSE06-D3(BJ) single point, with a search for lower electronic states (72 atoms): 23 s on one H100.", "ωB97M-V single point, with a search for lower electronic states (72 atoms): 46 s on one H100.", "rev-vdW-DF2 single points on 4 structures in the DFT code, with a search for lower electronic states (78 atoms): 233 s on 16 vCPUs (AMD EPYC).", "RPBE single points on 4 structures in the DFT code, with a search for lower electronic states (78 atoms): 183 s on 16 vCPUs (AMD EPYC).", "HSE06-D3(BJ) single points on 4 structures in the DFT code, with a search for lower electronic states (78 atoms): 63 s on one H200.", "ωB97M-V single points on 4 structures in the DFT code, with a search for lower electronic states (78 atoms): 186 s on one H100.", "r²SCAN+rVV10 force constants by finite differences in the DFT code, 5 runs (72 to 78 atoms): 262 to 727 s each on 16 vCPUs (AMD EPYC).", "r²SCAN+rVV10 force constants by finite differences in the DFT code, 4 runs (2 to 4 atoms): 25 to 72 s each on 8 vCPUs (AMD EPYC).", "single points of a molecule or a capped cluster in HSE06-D3(BJ), ωB97M-V, r²SCAN+rVV10, in a triple-zeta basis, in the DFT code, 9 runs (2 to 20 atoms): 3 to 17 s each on 8 vCPUs (AMD EPYC).", "CCSD(T) of a molecule or a capped cluster in a triple-zeta basis, with MP2 in a quadruple-zeta one, in the DFT code, 6 runs (2 to 14 atoms): 4 to 55 s each on 8 vCPUs (AMD EPYC).", "CCSD(T) of a molecule or a capped cluster in a triple-zeta basis, with MP2 in a quadruple-zeta one, in the DFT code, 3 runs (20 atoms): 57 to 85 s each on 16 vCPUs (AMD EPYC, Intel Xeon)."]}